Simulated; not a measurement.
{"material": "amorphous Si₀.₈Hf₀.₂O₂ on Si", "family": "amorphous insulators on silicon, germanium and other cubic channels", "design": {"channel": "Si", "host": "Si", "guest": "Hf", "share": 0.2, "nitrogen": 0}, "what": "one periodic stack of amorphous Si₀.₈Hf₀.₂O₂ and Si(001), with two interfaces", "formula": "Hf8O96Si120", "method": "A stack is periodic, with two abrupt interfaces on Si(001), and has no native oxide, interlayer, hydrogen or fixed charge. The insulator has just enough extra anions to take the electrons of the faces' cut bonds. The insulator was melted and quenched between the faces by the learned potential PET-MAD, with every mass set to 25 u, under restraints that keep the channel whole, its back bonds free of anions, the anions apart and the film unpolarised. Then r²SCAN relaxed it for up to about eight steps at one k-point, with the channel's inner planes held, and lined up the two sides by the potentials at their atoms. The insulator's edges are medians over 6 cells of the glass alone, which PET-MAD quenched and r²SCAN relaxed. They are from PBE0 with 1/ε∞ of exact exchange, in one snapshot of PET-MAD's zero-point and 300 K vibrations. The channel's edges are HSE06's at r²SCAN's lattice, with the valence edge raised as spin–orbit coupling raises r²SCAN's. The code is our DFT code, but for the channel's lattice and spin–orbit shift and the glass's ε∞, which are VASP's.", "check_against_measurements": {"summary": "This method failed its check, against internal photoemission from one group on 12 channels and photoemission from seven groups on silicon. Between channels, a change in the insulator's conduction edge over the channel's valence edge was 0.68 eV off (root mean square), where 0.5 was allowed and predicting no change gives 0.70. A change of insulator was 0.69 eV off for electrons, against 0.64, and 0.87 for holes, against 0.92. Without silica, both were about twice as far off as predicting no change. Against internal photoemission, the conduction edges of insulators other than silica lay 0.5 eV too low on silicon, on average, and 0.5 eV too high on germanium. Barriers for holes were 0.7 eV too high on average, and Al₂O₃'s and HfO₂'s on silicon 0.9 to 2.3 eV too high. Nine of the alloy channels weren't compared, SiGe among them. The channel's gap, which the barrier for electrons subtracts, is unchecked, as are the density, the permittivity and the bonds.", "properties": {}}, "caveats": ["The potential feels no long-range field, and it sets where the ions near the interface end up, and so the interface's dipole. Melting eight pairs again in r²SCAN moved their mean barriers by up to 0.7 eV, and the standard errors leave that out.", "A stack has a gap if r²SCAN gives it over 0.3 eV at its one k-point. The others are averaged in, and the mean is unsound if they are the majority.", "By our own rule, a cell is partly crystallised if its cations' strongest Bragg peak is over half a perfect crystal's. Glassy ones have 0.15 to 0.4 of it, and some lie between.", "The hybrid's gaps of these glasses can miss those of real films by about 2 eV either way. Silica's is 9.9 eV against a measured 8.9 (Afanas'ev and Stesmans, 2000)."], "against_photoemission": "This very pair wasn't compared. In the check's Si₀.₆Hf₀.₄O₂ on Si, the insulator's conduction edge over the channel's valence edge is 0.28 eV above one group's measured value, and the barrier for holes is 1.22 eV above one group's measured value. In the check's SiO₂ on Si, the insulator's conduction edge over the channel's valence edge is 0.11 eV below the median of 3 series of measurements (whose values span 0.2 eV), and the barrier for holes is 1.13 eV above the median of 5 series of measurements (whose values span 0.5 eV). This design may miss by another amount.", "this_stack": {"electron_barrier_ev": 3.387, "hole_barrier_ev": 4.453, "r2scan_gap_at_one_k_point_ev": 0.687}, "mean_of_all_stacks": {"electron_barrier_ev": 2.682, "hole_barrier_ev": 5.157, "percent_with_a_gap": 100.0}, "partly_crystallised": false, "strongest_bragg_peak_of_the_cations": 0.205, "mean_atom_of_the_channel_faces": {"bonds_to_insulator_anions": 2.062, "bonds_to_insulator_cations": 0.0, "bonds_along_the_face": 0.0, "share_with_under_four_bonds": 0.0}, "largest_force_left_ev_angstrom": 0.053, "quench_ps": 13.8, "structure_from_learned_potential": {"lattice_angstrom": [[10.88, 0.0, 0.0], [0.0, 10.88, 0.0], [0.0, 0.0, 31.7]], "sites_fractional": [["Si", 0.0445, 0.006, 0.4294], ["Si", 0.2215, 0.2436, 0.433], ["Si", 0.9941, 0.5345, 0.4329], ["Si", 0.2954, 0.7717, 0.423], ["Si", 0.48, 0.0008, 0.4253], ["Si", 0.7588, 0.2177, 0.4271], ["Si", 0.5682, 0.5173, 0.4534], ["Si", 0.7319, 0.74, 0.4266], ["Si", 0.1164, 0.3892, 0.3911], ["Si", 0.3687, 0.144, 0.3866], ["Si", 0.1368, 0.8657, 0.3833], ["Si", 0.3932, 0.6133, 0.3867], ["Si", 0.6198, 0.3719, 0.3932], ["Si", 0.8901, 0.108, 0.3846], ["Si", 0.6286, 0.8877, 0.386], ["Si", 0.8634, 0.6249, 0.3835], ["Si", 0.0029, 0.2544, 0.345], ["Si", 0.253, 0.0051, 0.3429], ["Si", 0.9979, 0.7488, 0.3432], ["Si", 0.2515, 0.5023, 0.3455], ["Si", 0.501, 0.2572, 0.3444], ["Si", 0.7547, 0.0005, 0.3419], ["Si", 0.5037, 0.7519, 0.344], ["Si", 0.7429, 0.4916, 0.3443], ["Si", 0.125, 0.125, 0.3003], ["Si", 0.375, 0.375, 0.3003], ["Si", 0.125, 0.625, 0.3003], ["Si", 0.375, 0.875, 0.3003], ["Si", 0.625, 0.125, 0.3003], ["Si", 0.875, 0.375, 0.3003], ["Si", 0.625, 0.625, 0.3003], ["Si", 0.875, 0.875, 0.3003], ["Si", 0.0, 0.0, 0.2574], ["Si", 0.25, 0.25, 0.2574], ["Si", 0.0, 0.5, 0.2574], ["Si", 0.25, 0.75, 0.2574], ["Si", 0.5, 0.0, 0.2574], ["Si", 0.75, 0.25, 0.2574], ["Si", 0.5, 0.5, 0.2574], ["Si", 0.75, 0.75, 0.2574], ["Si", 0.125, 0.375, 0.2145], ["Si", 0.375, 0.125, 0.2145], ["Si", 0.125, 0.875, 0.2145], ["Si", 0.375, 0.625, 0.2145], ["Si", 0.625, 0.375, 0.2145], ["Si", 0.875, 0.125, 0.2145], ["Si", 0.625, 0.875, 0.2145], ["Si", 0.875, 0.625, 0.2145], ["Si", 0.0, 0.25, 0.1716], ["Si", 0.25, 0.0, 0.1716], ["Si", 0.0, 0.75, 0.1716], ["Si", 0.25, 0.5, 0.1716], ["Si", 0.5, 0.25, 0.1716], ["Si", 0.75, 0.0, 0.1716], ["Si", 0.5, 0.75, 0.1716], ["Si", 0.75, 0.5, 0.1716], ["Si", 0.125, 0.125, 0.1287], ["Si", 0.375, 0.375, 0.1287], ["Si", 0.125, 0.625, 0.1287], ["Si", 0.375, 0.875, 0.1287], ["Si", 0.625, 0.125, 0.1287], ["Si", 0.875, 0.375, 0.1287], ["Si", 0.625, 0.625, 0.1287], ["Si", 0.875, 0.875, 0.1287], ["Si", 0.0004, 1.0, 0.0858], ["Si", 0.2489, 0.2517, 0.0846], ["Si", 0.0054, 0.5024, 0.0846], ["Si", 0.255, 0.7413, 0.0857], ["Si", 0.5086, 0.9924, 0.0877], ["Si", 0.7464, 0.251, 0.0887], ["Si", 0.4954, 0.5025, 0.084], ["Si", 0.751, 0.7514, 0.0842], ["Si", 0.1289, 0.3791, 0.0389], ["Si", 0.3842, 0.1197, 0.049], ["Si", 0.1308, 0.8708, 0.0464], ["Si", 0.3732, 0.6215, 0.0363], ["Si", 0.6198, 0.369, 0.0453], ["Si", 0.8712, 0.131, 0.0465], ["Si", 0.6267, 0.8746, 0.0395], ["Si", 0.8866, 0.6368, 0.0419], ["Si", 0.9659, 0.2802, 0.0045], ["Si", 0.2776, 0.9784, 0.009], ["Si", 0.0342, 0.7473, 0.9958], ["Si", 0.2234, 0.5206, 0.9889], ["Si", 0.5127, 0.2224, 0.0024], ["Si", 0.7313, 0.0328, 0.0022], ["Si", 0.4771, 0.7744, 0.9959], ["Si", 0.769, 0.4835, 0.011], ["Si", 0.8555, 0.707, 0.6598], ["Si", 0.0522, 0.3685, 0.5976], ["Hf", 0.5094, 0.0225, 0.8707], ["O", 0.149, 0.1609, 0.8435], ["Si", 0.4199, 0.7217, 0.5884], ["O", 0.4981, 0.0405, 0.4747], ["O", 0.8878, 0.8949, 0.7847], ["O", 0.6852, 0.2653, 0.8314], ["O", 0.7372, 0.0227, 0.6426], ["O", 0.6226, 0.1285, 0.9876], ["O", 0.0085, 0.2176, 0.9609], ["O", 0.9775, 0.0361, 0.6601], ["O", 0.6344, 0.0257, 0.8234], ["Hf", 0.3798, 0.6677, 0.6965], ["Si", 0.6691, 0.6168, 0.7295], ["Hf", 0.4274, 0.7118, 0.8364], ["Si", 0.49, 0.428, 0.7621], ["O", 0.2696, 0.7595, 0.4733], ["O", 0.8532, 0.8386, 0.6823], ["O", 0.3737, 0.3583, 0.887], ["Si", 0.1216, 0.1951, 0.7496], ["O", 0.6029, 0.694, 0.8439], ["Si", 0.6933, 0.6589, 0.5794], ["O", 0.7354, 0.4903, 0.8471], ["Si", 0.735, 0.6408, 0.857], ["O", 0.2195, 0.2424, 0.9258], ["O", 0.791, 0.1056, 0.8816], ["O", 0.6843, 0.4645, 0.4805], ["Si", 0.0957, 0.561, 0.6624], ["O", 0.8229, 0.0427, 0.7223], ["O", 0.3464, 0.0742, 0.9014], ["O", 0.3743, 0.61, 0.5574], ["O", 0.6855, 0.5592, 0.9781], ["O", 0.7057, 0.2879, 0.6078], ["Si", 0.9013, 0.0317, 0.765], ["Si", 0.3463, 0.5044, 0.5233], ["Si", 0.0846, 0.1391, 0.6557], ["O", 0.1293, 0.1271, 0.4344], ["O", 0.8253, 0.7843, 0.4642], ["O", 0.6301, 0.482, 0.7485], ["O", 0.096, 0.2167, 0.7002], ["O", 0.0798, 0.7542, 0.5232], ["Si", 0.2689, 0.4697, 0.8882], ["O", 0.2432, 0.4913, 0.9387], ["O", 0.4224, 0.7713, 0.7786], ["O", 0.5705, 0.6778, 0.701], ["O", 0.8522, 0.6981, 0.8326], ["O", 0.4633, 0.083, 0.6135], ["Si", 0.0966, 0.2961, 0.8353], ["O", 0.6354, 0.9382, 0.9067], ["O", 0.4418, 0.0199, 0.7504], ["O", 0.1194, 0.3453, 0.5526], ["O", 0.1249, 0.8613, 0.8701], ["Hf", 0.5559, 0.3779, 0.8647], ["Si", 0.2561, 0.3085, 0.5326], ["O", 0.9293, 0.5048, 0.4789], ["O", 0.387, 0.887, 0.4243], ["O", 0.373, 0.8813, 0.9851], ["O", 0.8088, 0.999, 0.9598], ["O", 0.5666, 0.7308, 0.5774], ["O", 0.5245, 0.2062, 0.8923], ["O", 0.3979, 0.117, 0.8229], ["O", 0.8444, 0.1361, 0.7983], ["O", 0.674, 0.9091, 0.5071], ["Si", 0.1571, 0.6757, 0.4898], ["O", 0.7423, 0.6616, 0.9077], ["O", 0.1377, 0.9776, 0.554], ["O", 0.4848, 0.2745, 0.7607], ["O", 0.0647, 0.0397, 0.9129], ["O", 0.04, 0.239, 0.6216], ["Si", 0.3574, 0.8942, 0.7562], ["Si", 0.8447, 0.9878, 0.6745], ["O", 0.7715, 0.701, 0.5387], ["O", 0.6896, 0.5109, 0.5799], ["O", 0.0225, 0.4861, 0.7003], ["Si", 0.7954, 0.8259, 0.5127], ["O", 0.1209, 0.6285, 0.9883], ["O", 0.3956, 0.8766, 0.86], ["O", 0.9574, 0.3201, 0.8528], ["O", 0.2076, 0.0724, 0.6407], ["O", 0.2103, 0.5457, 0.5046], ["O", 0.4271, 0.2583, 0.9627], ["Hf", 0.2347, 0.9989, 0.8469], ["O", 0.0832, 0.649, 0.4456], ["O", 0.2482, 0.9309, 0.7897], ["O", 0.3952, 0.5072, 0.7354], ["O", 0.4493, 0.5095, 0.4841], ["O", 0.1663, 0.4133, 0.8565], ["O", 0.8834, 0.8904, 0.8921], ["O", 0.9638, 0.6738, 0.7573], ["Si", 0.8592, 0.7495, 0.7844], ["O", 0.4858, 0.4563, 0.8136], ["O", 0.5633, 0.5019, 0.9099], ["Si", 0.7774, 0.3901, 0.5812], ["O", 0.1935, 0.0635, 0.9793], ["O", 0.8111, 0.3444, 0.5335], ["Si", 0.9286, 0.5496, 0.7312], ["O", 0.6138, 0.6586, 0.4438], ["Hf", 0.6304, 0.1215, 0.6041], ["O", 0.5285, 0.7163, 0.9511], ["Si", 0.819, 0.4077, 0.4881], ["O", 0.2657, 0.1834, 0.7571], ["Hf", 0.2966, 0.029, 0.5885], ["Si", 0.0475, 0.9026, 0.5249], ["O", 0.7619, 0.7014, 0.6223], ["Si", 0.372, 0.222, 0.9153], ["O", 0.0288, 0.8167, 0.9504], ["Si", 0.7764, 0.9799, 0.9101], ["O", 0.0754, 0.3034, 0.7831], ["O", 0.8641, 0.3837, 0.9899], ["O", 0.7273, 0.7087, 0.7647], ["O", 0.8532, 0.3068, 0.4526], ["O", 0.9138, 0.4269, 0.598], ["Si", 0.6269, 0.6117, 0.9358], ["O", 0.3253, 0.8378, 0.7112], ["O", 0.2469, 0.2844, 0.4808], ["O", 0.9005, 0.9031, 0.5373], ["O", 0.7124, 0.119, 0.4625], ["O", 0.2072, 0.6232, 0.6846], ["O", 0.8076, 0.6011, 0.6993], ["Si", 0.7375, 0.1221, 0.8344], ["Hf", 0.833, 0.367, 0.8137], ["Si", 0.4034, 0.1501, 0.7726], ["O", 0.0362, 0.9504, 0.4759], ["O", 0.0429, 0.0706, 0.7609], ["O", 0.406, 0.6742, 0.636], ["Si", 0.6308, 0.0488, 0.4982], ["O", 0.9908, 0.6622, 0.6482], ["O", 0.3041, 0.185, 0.5541], ["O", 0.869, 0.4523, 0.7619], ["O", 0.3213, 0.594, 0.868], ["O", 0.1309, 0.469, 0.6246], ["Si", 0.0272, 0.8951, 0.9063], ["O", 0.6348, 0.1163, 0.5424], ["O", 0.3573, 0.8536, 0.5807], ["Si", 0.1248, 0.142, 0.9433]]}, "structure_after_r2scan": {"lattice_angstrom": [[10.88, 0.0, 0.0], [0.0, 10.88, 0.0], [0.0, 0.0, 31.7]], "sites_fractional": [["Si", 0.0394, 0.0056, 0.4296], ["Si", 0.2174, 0.2415, 0.4328], ["Si", 0.9915, 0.5328, 0.4323], ["Si", 0.2863, 0.7768, 0.4245], ["Si", 0.4755, 0.0008, 0.4255], ["Si", 0.7556, 0.2154, 0.4274], ["Si", 0.5707, 0.5083, 0.454], ["Si", 0.7266, 0.7355, 0.4259], ["Si", 0.1116, 0.3863, 0.392], ["Si", 0.3657, 0.1444, 0.3873], ["Si", 0.1313, 0.8679, 0.3822], ["Si", 0.3732, 0.6262, 0.3824], ["Si", 0.6188, 0.3703, 0.3924], ["Si", 0.8869, 0.1071, 0.3842], ["Si", 0.6256, 0.8877, 0.3871], ["Si", 0.8611, 0.6238, 0.3835], ["Si", 0.0014, 0.2525, 0.3449], ["Si", 0.253, 0.005, 0.3431], ["Si", 0.996, 0.7465, 0.3429], ["Si", 0.2448, 0.4955, 0.3449], ["Si", 0.4988, 0.255, 0.3445], ["Si", 0.752, 0.9981, 0.342], ["Si", 0.5046, 0.7535, 0.3438], ["Si", 0.742, 0.4906, 0.3441], ["Si", 0.125, 0.125, 0.3003], ["Si", 0.375, 0.375, 0.3003], ["Si", 0.125, 0.625, 0.3003], ["Si", 0.375, 0.875, 0.3003], ["Si", 0.625, 0.125, 0.3003], ["Si", 0.875, 0.375, 0.3003], ["Si", 0.625, 0.625, 0.3003], ["Si", 0.875, 0.875, 0.3003], ["Si", 0.0, 0.0, 0.2574], ["Si", 0.25, 0.25, 0.2574], ["Si", 0.0, 0.5, 0.2574], ["Si", 0.25, 0.75, 0.2574], ["Si", 0.5, 0.0, 0.2574], ["Si", 0.75, 0.25, 0.2574], ["Si", 0.5, 0.5, 0.2574], ["Si", 0.75, 0.75, 0.2574], ["Si", 0.125, 0.375, 0.2145], ["Si", 0.375, 0.125, 0.2145], ["Si", 0.125, 0.875, 0.2145], ["Si", 0.375, 0.625, 0.2145], ["Si", 0.625, 0.375, 0.2145], ["Si", 0.875, 0.125, 0.2145], ["Si", 0.625, 0.875, 0.2145], ["Si", 0.875, 0.625, 0.2145], ["Si", 0.0, 0.25, 0.1716], ["Si", 0.25, 0.0, 0.1716], ["Si", 0.0, 0.75, 0.1716], ["Si", 0.25, 0.5, 0.1716], ["Si", 0.5, 0.25, 0.1716], ["Si", 0.75, 0.0, 0.1716], ["Si", 0.5, 0.75, 0.1716], ["Si", 0.75, 0.5, 0.1716], ["Si", 0.125, 0.125, 0.1287], ["Si", 0.375, 0.375, 0.1287], ["Si", 0.125, 0.625, 0.1287], ["Si", 0.375, 0.875, 0.1287], ["Si", 0.625, 0.125, 0.1287], ["Si", 0.875, 0.375, 0.1287], ["Si", 0.625, 0.625, 0.1287], ["Si", 0.875, 0.875, 0.1287], ["Si", 0.0001, 0.9999, 0.0858], ["Si", 0.2488, 0.2519, 0.0848], ["Si", 0.0051, 0.5034, 0.0845], ["Si", 0.2541, 0.7411, 0.0857], ["Si", 0.5078, 0.9932, 0.0876], ["Si", 0.7462, 0.2502, 0.0882], ["Si", 0.4958, 0.5014, 0.0839], ["Si", 0.751, 0.7512, 0.0841], ["Si", 0.1279, 0.3782, 0.0386], ["Si", 0.3823, 0.1197, 0.0487], ["Si", 0.1292, 0.8702, 0.0463], ["Si", 0.372, 0.6202, 0.0362], ["Si", 0.6188, 0.3682, 0.0445], ["Si", 0.8711, 0.1292, 0.0457], ["Si", 0.6259, 0.8741, 0.0394], ["Si", 0.885, 0.6361, 0.0413], ["Si", 0.965, 0.2795, 0.0041], ["Si", 0.2766, 0.977, 0.009], ["Si", 0.0337, 0.7453, 0.996], ["Si", 0.2219, 0.5197, 0.9891], ["Si", 0.5117, 0.2201, 0.002], ["Si", 0.7296, 0.0318, 0.0017], ["Si", 0.4749, 0.774, 0.9966], ["Si", 0.7687, 0.4821, 0.0103], ["Si", 0.856, 0.7013, 0.6601], ["Si", 0.0494, 0.3654, 0.5983], ["Hf", 0.5072, 0.0163, 0.8695], ["O", 0.1467, 0.1567, 0.8418], ["Si", 0.4162, 0.716, 0.5892], ["O", 0.4903, 0.038, 0.4754], ["O", 0.8814, 0.8925, 0.7831], ["O", 0.6814, 0.2624, 0.8313], ["O", 0.7331, 0.0157, 0.6411], ["O", 0.6215, 0.1272, 0.9864], ["O", 0.0085, 0.2162, 0.9607], ["O", 0.973, 0.0299, 0.6579], ["O", 0.6301, 0.0236, 0.8218], ["Hf", 0.3769, 0.6641, 0.6973], ["Si", 0.6653, 0.6114, 0.7281], ["Hf", 0.4215, 0.7052, 0.8341], ["Si", 0.4887, 0.4221, 0.7616], ["O", 0.2624, 0.7634, 0.4745], ["O", 0.8491, 0.8336, 0.6817], ["O", 0.372, 0.354, 0.8864], ["Si", 0.1199, 0.19, 0.7484], ["O", 0.5966, 0.6888, 0.8407], ["Si", 0.6904, 0.654, 0.58], ["O", 0.7323, 0.4874, 0.8474], ["Si", 0.7283, 0.6386, 0.8559], ["O", 0.2184, 0.2374, 0.9244], ["O", 0.7883, 0.101, 0.8802], ["O", 0.6852, 0.4595, 0.4819], ["Si", 0.0947, 0.5535, 0.6645], ["O", 0.8199, 0.041, 0.7205], ["O", 0.3439, 0.0689, 0.8997], ["O", 0.38, 0.6044, 0.5563], ["O", 0.6877, 0.5545, 0.9759], ["O", 0.7024, 0.2832, 0.6081], ["Si", 0.8967, 0.0297, 0.7636], ["Si", 0.3449, 0.5007, 0.5224], ["Si", 0.0802, 0.133, 0.6546], ["O", 0.1248, 0.1249, 0.4358], ["O", 0.8192, 0.7776, 0.464], ["O", 0.6285, 0.4769, 0.7477], ["O", 0.0916, 0.2103, 0.699], ["O", 0.0715, 0.7493, 0.5232], ["Si", 0.2666, 0.4649, 0.8884], ["O", 0.2429, 0.4862, 0.9389], ["O", 0.4137, 0.7607, 0.7754], ["O", 0.5683, 0.6701, 0.6983], ["O", 0.8446, 0.6962, 0.831], ["O", 0.4591, 0.0788, 0.6117], ["Si", 0.096, 0.2924, 0.8339], ["O", 0.6341, 0.9326, 0.9047], ["O", 0.4409, 0.013, 0.7495], ["O", 0.1164, 0.3465, 0.5529], ["O", 0.1234, 0.858, 0.8701], ["Hf", 0.553, 0.3752, 0.8647], ["Si", 0.2517, 0.3056, 0.5326], ["O", 0.9295, 0.5005, 0.4787], ["O", 0.384, 0.8854, 0.4239], ["O", 0.3716, 0.8806, 0.9847], ["O", 0.8045, 0.9961, 0.9589], ["O", 0.5645, 0.7277, 0.5815], ["O", 0.5219, 0.2011, 0.8911], ["O", 0.3945, 0.1115, 0.8214], ["O", 0.8387, 0.1342, 0.7966], ["O", 0.6678, 0.9056, 0.5054], ["Si", 0.1522, 0.6741, 0.4899], ["O", 0.7338, 0.6643, 0.9061], ["O", 0.1319, 0.9732, 0.5534], ["O", 0.4823, 0.2688, 0.7595], ["O", 0.0618, 0.0381, 0.9122], ["O", 0.0374, 0.233, 0.6201], ["Si", 0.3531, 0.8893, 0.7545], ["Si", 0.841, 0.9823, 0.6734], ["O", 0.7614, 0.697, 0.5378], ["O", 0.6858, 0.5058, 0.5795], ["O", 0.0183, 0.4777, 0.7011], ["Si", 0.7881, 0.8213, 0.5122], ["O", 0.1192, 0.6273, 0.9858], ["O", 0.3938, 0.8712, 0.8572], ["O", 0.9562, 0.3163, 0.8512], ["O", 0.2037, 0.0662, 0.6397], ["O", 0.2108, 0.5461, 0.5039], ["O", 0.4261, 0.2532, 0.9617], ["Hf", 0.2321, 0.9945, 0.846], ["O", 0.0821, 0.6466, 0.4451], ["O", 0.2452, 0.9257, 0.7883], ["O", 0.3945, 0.5022, 0.735], ["O", 0.4474, 0.5021, 0.4826], ["O", 0.1654, 0.4087, 0.8559], ["O", 0.8825, 0.8872, 0.8912], ["O", 0.9586, 0.671, 0.7564], ["Si", 0.853, 0.7472, 0.7829], ["O", 0.4841, 0.4502, 0.8129], ["O", 0.5573, 0.5019, 0.9092], ["Si", 0.7752, 0.3863, 0.582], ["O", 0.1929, 0.0592, 0.9781], ["O", 0.8136, 0.341, 0.5346], ["Si", 0.925, 0.5449, 0.7313], ["O", 0.6096, 0.6497, 0.4419], ["Hf", 0.6268, 0.1171, 0.6038], ["O", 0.5264, 0.715, 0.9519], ["Si", 0.8205, 0.4033, 0.4892], ["O", 0.2643, 0.1744, 0.7543], ["Hf", 0.2921, 0.023, 0.5878], ["Si", 0.0402, 0.8981, 0.5249], ["O", 0.7686, 0.693, 0.621], ["Si", 0.3706, 0.2167, 0.9145], ["O", 0.0262, 0.817, 0.9508], ["Si", 0.7746, 0.9756, 0.9092], ["O", 0.0788, 0.3007, 0.7816], ["O", 0.8641, 0.3828, 0.989], ["O", 0.7219, 0.7071, 0.7624], ["O", 0.8504, 0.301, 0.4536], ["O", 0.9106, 0.4237, 0.5998], ["Si", 0.6227, 0.6106, 0.9355], ["O", 0.3216, 0.8368, 0.7087], ["O", 0.2435, 0.2841, 0.4806], ["O", 0.8931, 0.8988, 0.5367], ["O", 0.7025, 0.1171, 0.4614], ["O", 0.2055, 0.6123, 0.6881], ["O", 0.8051, 0.5949, 0.6987], ["Si", 0.7334, 0.1189, 0.8333], ["Hf", 0.8287, 0.3639, 0.814], ["Si", 0.4013, 0.1439, 0.7712], ["O", 0.0299, 0.9447, 0.4754], ["O", 0.0388, 0.0676, 0.7604], ["O", 0.3936, 0.6662, 0.6359], ["Si", 0.6245, 0.0458, 0.4979], ["O", 0.9929, 0.6578, 0.6504], ["O", 0.2981, 0.1811, 0.5539], ["O", 0.8661, 0.4496, 0.7629], ["O", 0.3185, 0.589, 0.8674], ["O", 0.1291, 0.4628, 0.6261], ["Si", 0.0255, 0.8929, 0.9063], ["O", 0.633, 0.1126, 0.5421], ["O", 0.3528, 0.847, 0.5801], ["Si", 0.123, 0.139, 0.9429]]}, "definitions": "The barrier for holes is the channel's valence edge less the insulator's, and that for electrons is the insulator's conduction edge less the channel's. By our own rule, the glass's valence edge passes over one filled level for every 20 anions, which in oxides usually puts it 0.2 to 0.7 eV under the highest, and with nitrogen can put it further. Its conduction edge passes over up to as many empty levels that are spread over fewer than ten atoms.", "run_times": ["r²SCAN and HSE06 on the channel's crystal in our DFT code (8 atoms): 26 s on 16 vCPUs (Intel Xeon).", "melt, quench and vibrations of the glass with PET-MAD, 6 runs (105 atoms): 878 to 936 s each on 4 vCPUs (Intel Xeon).", "r²SCAN relaxation of the glass in our DFT code, 6 runs (105 atoms): 92 to 231 s each on 16 vCPUs (AMD EPYC, Intel Xeon).", "levels of the glass in our DFT code, once with HSE06 and twice with dielectric-dependent PBE0, 6 runs (105 atoms): 227 to 608 s each on 16 vCPUs (AMD EPYC, Intel Xeon).", "melt and quench of the insulator on the channel with PET-MAD, 10 runs (224 atoms): 897 to 1,647 s each on 16 vCPUs (AMD EPYC).", "r²SCAN relaxation of the stack in our DFT code, 10 runs (224 atoms): 97 to 243 s each on 16 vCPUs (AMD EPYC, Intel Xeon)."]}